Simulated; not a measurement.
{"material": "amorphous W₄₅Al₂₅Hf₁₅Si₁₅", "family": "amorphous metals", "design": {"base": "W", "second": "Al", "second_percent": 25, "third": "Si", "third_percent": 15, "fourth": "Hf", "fourth_percent": 15}, "nominal_atomic_percent": {"Al": 25.0, "Hf": 15.0, "Si": 15.0, "W": 45.0}, "method": "One cell of this glass, which learned potentials quenched from the melt and DFT then relaxed. One cell's values scatter about the glass's. So fast a quench leaves more disorder than a real glass has, and the composition may really crystallise or unmix. VASP then calculated the cells in r²SCAN at one k-point, without spin. A cell counts as relaxed if no force is over 0.15 eV/Å. For the moduli, our DFT code relaxed the atoms of this cell further, to a tolerance of 0.01 eV/Å, in r²SCAN at one k-point, at VASP's volume and with spin treated as in VASP. No atom moved by more than 0.04 Å. Our DFT code then relaxed the atoms again under each of six strains, at ±1%. A cell gives no moduli if an atom then moves by over 0.15 Å. One k-point is coarse for a metal, so a finer mesh could move the moduli either way. The moduli are Voigt's averages, an upper bound. Neighbours are counted within the mean of their solid-angle shells, and their means are over the atoms. The mean bond length averages each kind of bond's median. The formation energy is from the elements' crystals and molecules, whose runs had their own cutoff and k-meshes, with no correction.", "check_against_measurements": {"summary": "Against measurements on amorphous metals, this method's mean error, and its root-mean-square error in a change, were: density 3% high and 9% (31 cases); Young's modulus 9% low and 17% (58 cases, and 2 with no value). Over amorphous materials of all sorts, they were 1% high and 2% for 50 bond lengths, and 1% high and 13% for 53 coordination numbers. No formation energy or thermal conductivity was compared. Magnetisations were compared almost only for alloys rich in Fe, Co and Ni. The spins start parallel, so a dilute alloy can keep a moment here and really be no ferromagnet, as Co₄₅Y₅₅ did, with 0.12 T. Moduli for which DFT relaxed the atoms under strain, as here, weren't compared with measurements. In those that were, a learned potential proposed how the atoms shift, which relaxes them less fully, and so gives stiffer values. So this record's method is probably further below measured moduli, on average, than that comparison shows.", "properties": {"density": {"bar": "missed, with an error in a change of 9%, against a bar of 5.5% and 80% for predicting no change", "least_change_taken_as_resolved": "10%"}, "Young's modulus": {"bar": "unchecked", "least_change_taken_as_resolved": "22%"}}}, "atoms_in_the_cell": {"Al": 24, "Hf": 15, "Si": 15, "W": 44}, "density_g_per_cm3": 12.281, "youngs_modulus_gpa": 159.559, "mean_coordination": 12.245, "mean_bond_length_angstrom": 2.849, "formation_energy_ev_per_atom": -0.014, "bulk_modulus_gpa": 175.528, "shear_modulus_gpa": 59.162, "failures": [], "structure_from_the_learned_potential": {"cubic_cell_side_angstrom": 11.709, "positions_angstrom": {"Al": [[0.685, 7.475, 5.154], [1.525, 10.43, 0.311], [10.537, 10.263, 11.129], [2.447, 0.745, 4.81], [2.806, 5.937, 6.244], [10.116, 6.925, 3.574], [7.386, 10.819, 8.561], [11.098, 0.038, 8.503], [0.913, 2.862, 3.805], [9.148, 10.067, 6.176], [6.782, 1.67, 8.351], [9.162, 6.717, 8.795], [7.448, 7.307, 4.843], [10.89, 1.115, 0.076], [0.013, 3.655, 1.089], [5.049, 6.19, 1.945], [9.301, 1.958, 7.742], [2.687, 8.835, 7.361], [9.329, 8.486, 1.131], [1.689, 3.215, 10.943], [4.158, 2.574, 0.081], [6.48, 10.832, 11.181], [10.425, 4.916, 10.149], [1.25, 4.438, 8.265]], "Hf": [[4.9, 4.502, 7.532], [3.051, 10.619, 2.793], [7.47, 0.491, 5.787], [0.596, 8.253, 1.825], [8.822, 3.326, 0.522], [8.149, 9.734, 3.378], [3.991, 8.933, 0.799], [11.224, 10.95, 2.421], [1.687, 1.379, 1.385], [0.262, 6.996, 8.154], [2.19, 11.688, 7.459], [3.904, 2.238, 3.139], [5.489, 5.147, 4.611], [3.081, 7.399, 3.679], [5.257, 9.002, 9.444]], "Si": [[9.216, 0.336, 3.902], [6.439, 9.601, 5.501], [3.107, 10.362, 10.076], [5.931, 10.487, 1.953], [2.628, 6.717, 1.087], [11.584, 0.2, 5.612], [3.805, 6.816, 8.597], [2.76, 4.645, 4.059], [5.369, 3.185, 9.695], [10.694, 9.197, 4.39], [6.103, 2.398, 4.442], [8.198, 3.196, 3.422], [3.926, 9.561, 5.174], [10.409, 4.336, 3.189], [4.643, 6.912, 11.076]], "W": [[9.901, 9.31, 8.59], [6.426, 6.454, 9.34], [10.051, 2.502, 5.143], [6.1, 3.583, 2.02], [7.456, 3.281, 6.36], [0.951, 5.741, 11.33], [2.651, 3.147, 6.083], [2.807, 4.286, 1.515], [6.724, 1.783, 11.246], [2.303, 7.815, 10.42], [0.82, 5.665, 2.763], [1.363, 10.01, 4.711], [8.667, 11.307, 0.943], [5.007, 10.8, 7.256], [5.088, 7.548, 6.525], [10.797, 7.636, 10.716], [10.112, 4.527, 7.402], [8.88, 5.089, 4.994], [3.504, 4.896, 10.159], [0.797, 9.689, 9.379], [5.593, 8.43, 3.39], [4.62, 0.605, 9.533], [10.418, 1.887, 2.518], [4.689, 1.553, 6.416], [0.023, 9.587, 6.79], [6.051, 4.815, 11.528], [7.461, 8.413, 7.556], [8.807, 0.654, 10.168], [7.427, 5.788, 7.014], [7.922, 4.033, 9.271], [11.228, 2.472, 9.486], [0.208, 4.941, 5.446], [7.824, 5.728, 2.444], [0.278, 2.313, 6.969], [1.592, 0.689, 10.166], [2.987, 2.535, 8.785], [8.156, 8.893, 10.363], [8.372, 6.233, 11.309], [5.306, 11.552, 4.243], [4.102, 11.688, 0.454], [7.067, 1.077, 2.409], [9.838, 7.389, 6.251], [10.405, 5.938, 1.128], [6.618, 7.934, 0.548]]}}, "structure_relaxed_by_dft": {"cubic_cell_side_angstrom": 11.697, "positions_angstrom": {"Al": [[0.762, 7.462, 5.246], [1.471, 10.438, 0.349], [10.469, 10.275, 11.083], [2.707, 0.55, 4.995], [2.83, 5.915, 6.206], [10.38, 6.75, 3.613], [7.324, 10.823, 8.561], [11.126, 0.086, 8.609], [0.838, 2.52, 4.071], [9.137, 9.979, 6.09], [6.755, 1.699, 8.36], [9.15, 6.727, 8.758], [7.457, 7.33, 4.784], [10.828, 1.071, 0.055], [11.52, 3.582, 0.939], [5.167, 6.302, 1.878], [9.292, 1.938, 7.781], [2.681, 8.805, 7.406], [9.394, 8.502, 1.167], [1.69, 3.24, 10.994], [4.041, 2.543, 11.665], [6.346, 10.817, 11.099], [10.339, 4.982, 10.158], [1.199, 4.474, 8.318]], "Hf": [[4.94, 4.473, 7.422], [3.016, 10.548, 2.801], [7.476, 0.463, 5.835], [0.605, 8.177, 1.823], [8.751, 3.331, 0.407], [8.082, 9.882, 3.338], [3.949, 8.95, 0.743], [11.097, 10.904, 2.326], [1.601, 1.374, 1.442], [0.264, 7.001, 8.162], [2.189, 11.653, 7.591], [3.873, 2.15, 3.185], [5.473, 5.165, 4.495], [3.054, 7.344, 3.611], [5.193, 8.98, 9.299]], "Si": [[9.397, 0.314, 4.118], [6.441, 9.601, 5.481], [3.079, 10.359, 10.116], [5.87, 10.565, 1.907], [2.685, 6.667, 0.983], [11.656, 0.208, 5.77], [3.816, 6.774, 8.535], [2.699, 4.564, 4.081], [5.335, 3.241, 9.658], [10.679, 9.097, 4.284], [6.144, 2.376, 4.407], [8.198, 3.312, 3.267], [3.877, 9.526, 5.146], [10.645, 4.186, 3.327], [4.819, 6.99, 11.053]], "W": [[9.84, 9.334, 8.566], [6.412, 6.424, 9.261], [9.982, 2.524, 5.227], [5.966, 3.545, 1.94], [7.491, 3.271, 6.334], [0.931, 5.679, 11.29], [2.663, 3.118, 6.133], [3.263, 4.38, 1.632], [6.629, 1.787, 11.251], [2.328, 7.778, 10.375], [0.926, 5.526, 2.574], [1.316, 10.005, 4.705], [8.542, 11.255, 0.835], [4.993, 10.82, 7.205], [5.091, 7.517, 6.463], [10.803, 7.669, 10.679], [10.104, 4.504, 7.401], [8.877, 5.11, 4.876], [3.45, 4.952, 10.19], [0.752, 9.65, 9.41], [5.58, 8.448, 3.387], [4.567, 0.656, 9.518], [10.321, 1.849, 2.484], [4.728, 1.559, 6.447], [0.041, 9.538, 6.823], [6.013, 4.777, 11.476], [7.436, 8.437, 7.523], [8.729, 0.675, 10.126], [7.454, 5.789, 6.931], [7.92, 4.082, 9.203], [11.131, 2.583, 9.569], [0.284, 4.903, 5.475], [7.802, 5.746, 2.385], [0.222, 2.356, 7.034], [1.654, 0.746, 10.234], [2.94, 2.599, 8.777], [8.078, 8.856, 10.358], [8.273, 6.293, 11.275], [5.349, 11.508, 4.213], [3.991, 0.025, 0.509], [7.15, 1.077, 2.447], [9.863, 7.369, 6.191], [10.295, 5.895, 1.122], [6.754, 8.402, 0.869]]}}, "run_times": ["tight r²SCAN relaxation in our DFT code, 6 runs (98 to 102 atoms): 26 to 84 s each on 16 vCPUs (AMD EPYC, Intel Xeon).", "r²SCAN relaxations in our DFT code at a strain of each sign, 26 runs (98 to 102 atoms): 45 to 336 s each on 16 vCPUs (AMD EPYC, Intel Xeon)."]}